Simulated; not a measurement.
{"formula": "Pd14ZnAs", "space_group": "Amm2", "property": "Bader charges", "method": {"name": "r²SCAN, with Bader's analysis of the density", "program": "our DFT code", "known_error": "In our tests on over 100 crystals, our DFT code's and VASP's mean charges of an element differed by 0.01 e in the median, and by about 0.3 e at most, in perchlorates, where our DFT code's match a calculation with all the electrons."}, "notes": ["Sites are numbered by element in the order of the structure's list, and are given only where an element's atoms differ by 0.05 e or more.", "A Bader charge is not an oxidation state: in a salt it's usually smaller, and in an alloy it also counts how the atoms share the space.", "Our own script averages the atoms' charges, and gives any maximum of the density on a bond between two like atoms of a non-metal or metalloid to those atoms.", "Electrons between the atoms, as in an electride, count as an atom's unless the density has a maximum there."], "values": {"mean_charges_e": {"Pd": -0.06, "Zn": 0.6, "As": 0.22}, "charges_of_unlike_sites_e": {"Pd1": -0.03, "Pd2": -0.05, "Pd3": -0.02, "Pd4": -0.06, "Pd5": -0.02, "Pd6": -0.11, "Pd7": -0.08}, "mean_basin_volumes_Å3": {"Pd": 15.2, "Zn": 10.8, "As": 14.3}}, "structure": {"cell": {"a": 8.934, "b": 5.788, "c": 9.225}, "sites": [["Pd", "2a", 0, 0, 0], ["Pd", "2a", 0, 0, 0.4931], ["Pd", "4c", 0.2435, 0, 0.6806], ["Pd", "4c", 0.2468, 0, 0.1908], ["Pd", "4d", 0, 0.2471, 0.7501], ["Pd", "4e", 0.5, 0.2471, 0.6536], ["Pd", "8f", 0.2691, 0.2425, 0.9352], ["Zn", "2b", 0.5, 0, 0.3949], ["As", "2b", 0.5, 0, 0.8865]], "relaxed_in": "r²SCAN", "starting_structure": "a calculated one from the Alexandria database"}, "ground_state": {"method": "r²SCAN", "program": "our DFT code", "energy_above_hull_meV_per_atom": 63, "magnetic_order": "none"}, "run_times": {"this_property": ["Our DFT code, r²SCAN single point with Bader charges (16 atoms, 1,008 k-points): 93 s on 16 vCPUs (Intel Xeon)."]}}